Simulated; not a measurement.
{"formula": "Cs2AcScSe4", "space_group": "P2/m", "property": "band gap", "method": {"name": "HSE06, without phonons or spin–orbit coupling, but for the values that name the coupling", "program": "dft", "known_error": "In our tests on 150 semiconductors to which it gave 1 to 4 eV, HSE06 missed the measured gap by 0.3 eV on average, and was up to about 1 eV too narrow in ionic ones."}, "notes": ["The change that spin–orbit coupling makes to the gap is from HSE06 made self-consistent with it.", "In our tests on 16 gaps under 4 eV, HSE06 with the coupling was 0.2 eV narrower than measured on average, and it can be 1 eV narrower in an ionic crystal."], "structure": {"cell": {"a": 7.489, "b": 4.311, "c": 8.674, "beta": 106.5}, "sites": [["Cs", "1a", 0, 0, 0], ["Cs", "1e", 0.5, 0.5, 0], ["Sc", "1f", 0, 0.5, 0.5], ["Ac", "1g", 0.5, 0, 0.5], ["Se", "2m", 0.2021, 0, 0.6818], ["Se", "2n", 0.2383, 0.5, 0.3077]], "relaxed_in": "r²SCAN+rVV10", "starting_structure": "a calculated one from the Alexandria database"}, "values": {"band_gap_eV": 2.5, "gap_type": "direct", "valence_top_at": "Γ", "conduction_bottom_at": "Γ", "least_direct_gap_eV": 2.5, "band_gap_with_spin_orbit_eV": 2.36, "least_direct_gap_with_spin_orbit_eV": 2.36}, "ground_state": {"method": "r²SCAN+rVV10", "program": "dft", "energy_above_hull_meV_per_atom": 59, "band_gap_eV": 1.94, "band_gap_with_spin_orbit_eV": 1.82, "magnetic_order": "none"}, "run_times": {"this_property": ["HSE06 single point with band energies (8 atoms, 48 k-points, bands at 5 k-points): 33 s on 16 vCPUs (Intel Xeon).", "HSE06 single point (8 atoms, 18 k-points): 9 s on 16 vCPUs (AMD EPYC).", "HSE06+SOC single point (8 atoms, 18 k-points): 3.9 min on 32 vCPUs (Intel Xeon).", "Together these used 2.3 vCPU-hours."]}}